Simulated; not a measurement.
{"formula": "Na3Hg2RhO6", "space_group": "C2/m", "property": "electric field gradients and quadrupole couplings", "method": {"name": "r²SCAN", "program": "dft", "known_error": "These runs use the DFT code's usual PAW data, as the ground state did."}, "notes": ["The gradients are for atoms at rest. Vzz is the tensor's principal value of largest size. A coupling is the size of eQVzz/h, for the isotope's tabulated quadrupole moment Q (Stone, IAEA, INDC(NDS)-0833, 2021). A site's number counts its element's sites in the structure's order.", "Spin–orbit coupling is left out, which can move the gradients at and beside Hg. In our tests it moved some heavy elements' by next to nothing, and Bi's in Bi₂Se₃ by over half.", "We haven't compared a gradient at Hg with measurement, so the known error doesn't cover it.", "The gradients are those of the magnetic state, whose order, uneven filling of the orbitals or slight distortion can give a site a gradient or an asymmetry that the structure's symmetry forbids. Where it makes a site's atoms differ, the largest is given. An NQR line leaves out the hyperfine field of that order, which would split it.", "The remaining notes are on the crystal's structure and ground state.", "The magnetic orders were compared without spin–orbit coupling, which is strong on Rh, and can change which is lowest.", "r²SCAN can choose the wrong magnetic order, or give one to a crystal that really has none."], "caution": "The crystal's structure or ground state is in some doubt; see the notes after the results.", "values": {"sites": {"Na1": {"Vzz_1e21_V_per_m2": 2.59, "asymmetry": 0.53, "isotope": "23Na", "quadrupole_coupling_size_MHz": 6.51, "highest_NQR_line_MHz": 3.4}, "Na2": {"Vzz_1e21_V_per_m2": -1.18, "asymmetry": 0.27, "isotope": "23Na", "quadrupole_coupling_size_MHz": 2.96, "highest_NQR_line_MHz": 1.5}, "Hg": {"Vzz_1e21_V_per_m2": 22.4, "asymmetry": 0.52, "Vzz_axis": "at 74° to its shortest bond (to O)", "isotope": "201Hg", "quadrupole_coupling_size_MHz": 210, "highest_NQR_line_MHz": 110}, "Rh": {"Vzz_1e21_V_per_m2": 7.75, "asymmetry": 0.08}, "O1": {"Vzz_1e21_V_per_m2": 5.8, "asymmetry": 0.51, "isotope": "17O", "quadrupole_coupling_size_MHz": 3.59, "highest_NQR_line_MHz": 1.03}, "O2": {"Vzz_1e21_V_per_m2": 6.19, "asymmetry": 0.34, "isotope": "17O", "quadrupole_coupling_size_MHz": 3.83, "highest_NQR_line_MHz": 1.12}}}, "structure": {"cell": {"a": 5.926, "b": 9.923, "c": 5.675, "beta": 113.23}, "sites": [["Na", "2a", 0, 0, 0], ["Na", "4g", 0, 0.3319, 0], ["Hg", "4h", 0, 0.1694, 0.5], ["Rh", "2d", 0, 0.5, 0.5], ["O", "4i", 0.2874, 0, 0.6922], ["O", "8j", 0.2076, 0.3571, 0.727]], "relaxed_in": "r²SCAN", "starting_structure": "a calculated one from the Alexandria database"}, "ground_state": {"method": "r²SCAN", "program": "dft", "energy_above_hull_meV_per_atom": 59, "magnetic_order": "antiferromagnetic"}, "notes_on_the_results": {"notes": ["The remaining notes are on the crystal's structure and ground state.", "Without a U, the gap in r²SCAN of a compound with moments on an open d shell can be several times too narrow."]}, "run_times": {"this_property": ["r²SCAN single point with electric field gradients (24 atoms, 720 k-points, spin-polarised): 3.5 min on 16 vCPUs (Intel Xeon).", "r²SCAN single point with electric field gradients on a coarser k-mesh as a check (24 atoms, 324 k-points, spin-polarised): 80 s on 16 vCPUs (Intel Xeon).", "Together these used 77 vCPU-minutes."]}}